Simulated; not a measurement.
{"formula": "Ra2CaPuO6", "space_group": "C2/m", "property": "band gap", "method": {"name": "HSE06, without phonons or spin–orbit coupling", "program": "dft", "known_error": "We have no test on such magnets, and in our tests on four magnetic dioxides of actinides HSE06 missed the measured gap by 0.3 eV on average."}, "notes": ["Whether the gap is direct is judged in the zone of the magnetic cell, which is twice as large as the crystal's primitive cell and folds its bands.", "Spin–orbit coupling, which is left out, splits a partly filled f shell, and may change this gap markedly.", "The remaining notes are on the crystal's structure and ground state.", "Nearly all the compounds of Ra from which the hull is built are copies of like elements' compounds, so a missing competing phase is likelier than usual.", "A partly filled 5f shell has several states in r²SCAN, and a calculation can end in one that is up to 0.1 eV per atom above the lowest, with another gap and another ranking of the magnetic orders.", "r²SCAN puts the filled 5f levels of plutonium too high and the empty ones too low, so the real gap may be much wider than r²SCAN's, as it was by 1.5 to 2 eV in our tests of three dioxides.", "r²SCAN can choose the wrong magnetic order, or give one to a crystal that really has none."], "caution": "The crystal's structure or ground state is in some doubt; see the notes after the results.", "structure": {"cell": {"a": 10.674, "b": 6.158, "c": 6.205, "beta": 125.22}, "sites": [["Ra", "4i", 0.25, 0, 0.7501], ["Ca", "2a", 0, 0, 0], ["Pu", "2d", 0, 0.5, 0.5], ["O", "4i", 0.2644, 0, 0.2276], ["O", "8j", 0.0179, 0.2643, 0.2822]], "relaxed_in": "r²SCAN", "starting_structure": "a guess, made by putting other elements into another crystal's structure, with its cell estimated from like compounds, by learned potentials and a fit to DFT's volumes"}, "values": {"band_gap_eV": 2.82, "gap_type": "indirect, but nearly direct", "least_direct_gap_eV": 2.83, "band_gap_with_spin_orbit_eV": null}, "ground_state": {"method": "r²SCAN", "program": "dft", "energy_above_hull_meV_per_atom": 0, "band_gap_eV": 0.85, "band_gap_with_spin_orbit_eV": 1.21, "magnetic_order": "antiferromagnetic"}, "notes_on_the_results": {"notes": ["HSE06 was started in more than one way, since it can stay in whichever state of an open shell it begins with.", "The run that is given began from a filling of the orbitals that a search in PBEsol+U had found, with a U on the d or f orbitals in its semilocal first stage alone.", "It ends 0.7 meV per atom below the state that HSE06 reaches from r²SCAN's moments alone, on the same structure.", "Its orbitals have less symmetry than the structure, which wasn't relaxed in that state.", "A distortion would probably widen the gap, and an edge may lie at only some of the k-points that the structure makes equivalent.", "Another state of the electrons lies only 0.7 meV per atom above this one in HSE06, and has a gap of about 2.7 eV, so the result hangs on a very small difference in energy.", "HSE06 with spin–orbit coupling isn't set up here for magnets. The change that the coupling makes in r²SCAN would leave a gap of 3.18 eV, but what it does to this partly filled shell there needn't hold in HSE06.", "The remaining notes are on the crystal's structure and ground state.", "The crystal's relaxation began in space group P2_1/c with 20 atoms in the primitive cell, and ended within 0.03 Å of the higher symmetry of space group C2/m.", "The ground state's moments on plutonium are the spins alone, without the orbital moments that spin–orbit coupling brings. The real moments on plutonium, and their order, may be quite different, or they may vanish.", "Spin–orbit coupling takes the ground state's largest spin moment from 2.04 to 0.20 μB."]}, "run_times": {"this_property": ["HSE06 single point with band energies, 3 runs (20 atoms, 18 k-points, spin-polarised): from 6.7 min (bands at 2 k-points) to 11 min (bands at 5 k-points) on 32 vCPUs (Intel Xeon), summing to 27 min.", "PBEsol+U single point, 2 runs (20 atoms, 15 k-points, spin-polarised): 32 to 66 s each on 4 vCPUs (Intel Xeon).", "PBEsol+U search for the lowest filling of the orbitals (20 atoms, 15 k-points, spin-polarised, light settings): 8.2 min on 4 vCPUs (Intel Xeon).", "Together these used 15 vCPU-hours."]}}